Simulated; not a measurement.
{"formula": "Cu2NiS3", "space_group": "Imm2", "property": "relaxed structure and formation energy", "method": {"name": "r²SCAN", "program": "dft", "known_error": "On magnetic metals in our tests, it missed measured formation enthalpies by 0.08 eV per atom and volumes by 2% on average. Its competing phases and elements may have used any of our builds. Put on one zero, their energies agreed within 0.13 meV per atom in nine of ten, but about one magnetic run in fifty ended in another state."}, "notes": ["A learned potential took the relaxation's first steps, and DFT finished it. No distortion of lower symmetry was looked for, except any that an order of spins or orbitals brings, so the crystal may be unstable against one.", "The hull is built from a list of measured and predicted phases of these elements, in the same method. Most of those were relaxed by a learned potential and then loosely by DFT, which in a few left the potential's cell as it was.", "In our tests the cohesive energies of 22 transition metals missed by 0.4 eV per atom on average, and a compound carries its elements' errors in proportion.", "The states at the Fermi level are averaged over about 0.1 eV.", "A label such as S1 counts that element's sites, in the structure's order.", "The formation energy is relative to fcc Cu, ferromagnetic fcc Ni and orthorhombic S₈.", "Without a U, r²SCAN can turn an insulating sulfide or selenide with moments into a metal, as r²SCAN did GaV₄S₈ in our tests, though most such metals had no gap in HSE06 either.", "r²SCAN can give a metal moments that are too large, or that the real one lacks, and can choose the wrong order."], "caution": "Some of these results are doubtful; see the notes after them.", "structure": {"cell": {"a": 3.628, "b": 10.806, "c": 5.186}, "sites": [["Cu", "4d", 0, 0.3322, 0], ["Ni", "2a", 0, 0, 0.0056], ["S", "2b", 0, 0.5, 0.7393], ["S", "4d", 0, 0.1614, 0.7553]], "relaxed_in": "r²SCAN", "before_relaxation": {"source": "a calculated one from the Alexandria database", "space_group": "Imm2", "cell": {"a": 3.674, "b": 10.937, "c": 5.125}, "sites": [["Cu", "4d", 0, 0.3317, 0], ["Ni", "2a", 0, 0, 0.0098], ["S", "2b", 0, 0.5, 0.7347], ["S", "4d", 0, 0.1604, 0.7577]]}}, "values": {"formation_energy_eV_per_atom": -0.341, "energy_above_hull_meV_per_atom": 22, "cohesive_energy_eV_per_atom": 3.89, "band_gap_eV": 0.0, "states_at_fermi_level_per_eV_per_atom": 0.69, "unenhanced_sommerfeld_coefficient_mJ_per_K2_per_mol_of_atoms": 1.63, "density_g_per_cm3": 4.61, "volume_Å3_per_atom": 16.94, "magnetic_order": "antiferromagnetic", "kind_of_order_is_decided_in_this_method": true, "net_moment_μB_per_formula_unit": 0.0, "dimensions_of_bonding": 3, "is_polar": true, "nearest_neighbours_Å": {"Ni–S": 2.17, "Cu–S": 2.24}, "neighbours": {"Cu": "4 S (1 at 2.24, 2 at 2.25 and 1 at 2.26 Å) [CuS₄ tetrahedron]", "Ni": "4 S (2 at 2.17 and 2 at 2.18 Å) [NiS₄ tetrahedron]", "S1": "2 Ni at 2.18 Å and 2 Cu at 2.26 Å", "S2": "1 Ni at 2.17 Å and 3 Cu (1 at 2.24 and 2 at 2.25 Å)"}, "shortest_distances_of_other_pairs_Å": {"Cu–Ni": 3.59, "Cu–Cu": 3.63, "Ni–Ni": 3.63}, "lowest_mixture_of_other_formulas": [{"formula": "CuNi2S4", "space_group": "Fd-3m", "share_of_atoms": 0.583, "formation_energy_eV_per_atom": -0.431, "structure_is_by_analogy": true}, {"formula": "Cu3S2", "space_group": "P-42_1m", "share_of_atoms": 0.417, "formation_energy_eV_per_atom": -0.267, "structure_is_by_analogy": true}], "energy_above_that_mixture_meV_per_atom": 22}, "notes_on_the_results": {"notes": ["Through its 4 S, Cu shares corners with 7 Cu (Cu–S–Cu 107 to 108°) and 5 Ni. Through its 4 S, Ni shares corners with 10 Cu and 2 Ni (Ni–S–Ni 113°).", "Another structure of this formula, one from Alexandria in space group Cc, lies 2 meV per atom above the crystal, which counts as a tie, and has nearly the same volume.", "In its magnetic order, a distortion strains the crystal by up to 0.3%, which is averaged out in the structure that is given."]}, "run_times": {"relaxation_and_ground_state": ["The learned potential PET-OMat, first guess at the structure, which DFT may not use (6 atoms): 12 s on 4 vCPUs (AMD EPYC).", "r²SCAN single point, 6 runs (6 atoms): from 8 s (120 k-points, spin-polarised) to 24 s (576 k-points, spin-polarised, light settings) on 4 vCPUs (AMD EPYC), summing to 1.8 min.", "r²SCAN single point, 9 runs (spin-polarised): from 13 s (6 atoms, 960 k-points) to 62 s (24 atoms, 140 k-points, light settings) on 16 vCPUs (AMD EPYC), summing to 4.0 min.", "r²SCAN relaxation, 3 runs (spin-polarised): from 16 s (6 atoms, 432 k-points, 5 steps) to 39 s (12 atoms, 480 k-points, 4 steps) on 16 vCPUs (AMD EPYC), summing to 78 s.", "r²SCAN single point with band energies (12 atoms, 480 k-points, bands at 282 k-points, spin-polarised): 61 s on 16 vCPUs (AMD EPYC).", "Together these used 1.8 vCPU-hours."]}}